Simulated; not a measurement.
{"material": "P4₂/nmc HfO₂(001), distorted by relaxation, on Im-3m W(100)", "what": "A dielectric film's permittivity, and the inverse capacitance of its ideal interface, calculated in r²SCAN+rVV10", "check_against_measurements": "The interface capacitance from this method failed its check against measurements, so it is only an ideal, abrupt interface's and shouldn't be taken for a real device's. On six measured capacitors it did worse than guessing, being about 60 m²/F too low for two of amorphous Al₂O₃, for which sapphire stood in, and from 7 too low to 9 too high for the others. The permittivities were far better than guessing, but also missed the bars that were set beforehand: the static one through a few crystals with soft modes, and the electronic one narrowly.", "cell": {"method": "Both lattices are from r²SCAN+rVV10 in VASP, and the electrode is strained to fit the film. This is the pair's smallest fit, whose faces needn't be those that would grow. The learned potential PET-MAD, with D3's dispersion, relaxed 32 placings and chose the endings and how the two lie. r²SCAN+rVV10 in our DFT code then relaxed the stack to 0.01 eV/Å, within any symmetry that it nearly had, and with the electrode's last 3 Å held where that potential left it. The DFT runs have no spin. It wasn't searched for unstable modes, and nothing tests whether the two would react.", "film": {"bulk_lattice_lengths_A": [3.564, 3.564, 5.152], "atoms": 108, "thickness_between_outer_atoms_A": 23.1, "plane_at_the_interface_before_relaxing": "4 O"}, "electrode": {"bulk_lattice_lengths_A": [3.159, 3.159, 3.159], "atoms": 35, "thickness_between_outer_atoms_A": 9.3, "plane_at_the_interface_before_relaxing": "5 W", "strain_in_the_plane": "+0.9% and +0.9%"}, "shortest_distance_across": "2.01 Å, from the electrode's W to the film's O"}, "warnings": ["Some of these results are doubtful; see the notes after them."], "definitions": "The permittivity is along the film's normal. For a film of thickness t, 1/C per area is t/(ε ε₀) plus this one interface's inverse capacitance, and a capacitor's other interface adds its own. t counts from where the film would begin if all its atoms had the density of its middle, and each Å by which that plane is moved into the film adds 11.29/ε m²/F. A negative value only means that the film acts thinner than t. The added oxide thickness is the same quantity in Å of SiO₂. The electrode's imperfect screening is included. A small part of that, the Fermi level's rise within its bands, was worked out from its levels outside the program. Here t counts from 1.30 Å above the electrode's highest atom. Our DFT code's own output counts t from the input's dielectric_boundary, midway between the two sides, and lacks that small part, so it prints another value.", "with_relaxed_ions": {"method": "r²SCAN+rVV10, on 4×4 k-points with 0.15 eV of Gaussian smearing. A charged sheet over the film draws in 3×10¹² electrons per cm², and the values come from a straight line through the potential's change in the film. The ions relax in its field, at 0 K, with the film free along its normal and in shear but clamped in its plane. Constant forces cancel those that the first relaxation left.", "program": "Our DFT code (PAW, 500 eV)", "known_error": "The permittivity was a median of 4% from measurements at room temperature, on 39 crystals, but four of the five measured above 30 came out 18 to 110% too high. The inverse capacitance failed its check, and in trials on about 40 stacks a thicker film, a tighter relaxation or an electrode's finer k-mesh moved it by up to 0.8 m²/F, but for one that then fell into another structure.", "warnings": ["Some of these results are doubtful; see the notes after them."], "errors_from_the_lines_bend_and_any_leak_alone": {"permittivity": 0.4, "inverse_capacitance_m2_per_F": 0.2}, "static_permittivity": 18.3, "inverse_interface_capacitance_m2_per_F": 0.2, "added_oxide_thickness_A": 0.1, "notes_on_the_results": {"warnings": ["The gate stack's results may be inaccurate because the permittivity varies by 2.3% near the middle of the film. Use a thicker film of one material."]}}, "with_frozen_ions": {"method": "r²SCAN+rVV10, on 4×4 k-points with 0.15 eV of Gaussian smearing. A charged sheet over the film draws in 3×10¹² electrons per cm², and the values come from a straight line through the potential's change in the film. The ions are frozen.", "program": "Our DFT code (PAW, 500 eV)", "known_error": "The permittivity was 5% too high on average, against 36 measured crystals. This inverse capacitance wasn't compared with measurements. A k-mesh twice as fine moved it by up to 0.3 m²/F on ten electrodes. VASP repeated it within 0.5 on five of the six stacks that had a value in both codes.", "errors_from_the_lines_bend_and_any_leak_alone": {"permittivity": 0.03, "inverse_capacitance_m2_per_F": 0.2}, "electronic_permittivity": 4.59, "inverse_interface_capacitance_m2_per_F": -1.1, "added_oxide_thickness_A": -0.4}, "bulk_crystal": {"method": "The dielectric response of the film's bulk crystal in r²SCAN+rVV10, along the film's normal, at 0 K and in a fixed cell", "program": "our DFT code", "known_error": "Against measurements, the electronic value was 5% too high on average (41 crystals). The static one was a median of 5% off (43), but up to 60% too high where a mode is soft, and over three times too high in rutile.", "warnings": ["Some of these results are doubtful; see the notes after them."], "pressure_at_this_lattice_GPa": 1.3, "static_permittivity": 16.9, "electronic_permittivity": 4.48, "notes_on_the_results": {"warnings": ["The static dielectric tensor may be off by 0.2% because a polar mode is soft. Rerun with .accuracy('high') and without any SCF tolerance, then compare the two tensors."]}}, "structure": {"about": "As relaxed above. The first 108 atoms are the film's.", "cell_in_the_plane_A": [[7.128, 0.0], [0.0, 7.128]], "symbols": "O Hf O O Hf O O Hf O O Hf O O Hf O O Hf O O Hf O O Hf O O Hf O O Hf O O Hf O O Hf O O Hf O O Hf O O Hf O O Hf O O Hf O O Hf O O Hf O O Hf O O Hf O O Hf O O Hf O O Hf O O Hf O O Hf O O Hf O O Hf O O Hf O O Hf O O Hf O O Hf O O Hf O O Hf O O Hf O O Hf O W W W W W W W W W W W W W W W W W W W W W W W W W W W W W W W W W W W", "positions_A": "1.55 0.53 39.76; 1.79 2.40 38.96; 7.16 2.14 37.92; 1.65 -0.01 37.04; 7.08 0.54 36.09; 7.00 2.41 35.14; 1.23 0.38 34.36; 1.75 2.35 33.79; 0.14 2.15 32.46; 1.66 -0.11 31.72; -0.05 0.55 30.85; -0.13 2.41 29.82; 1.17 0.36 29.10; 1.73 2.34 28.55; 0.14 2.15 27.21; 1.66 -0.11 26.50; -0.04 0.54 25.61; -0.13 2.39 24.62; 1.34 0.39 23.94; 1.68 2.35 23.34; 0.06 1.96 22.09; 1.89 7.07 21.29; 7.03 7.22 20.73; 0.54 1.66 19.67; 2.35 6.99 18.60; 1.80 1.81 18.05; 7.13 1.46 17.12; 1.97 4.14 39.90; 1.75 5.90 38.86; 7.07 5.33 38.20; 1.86 3.83 37.32; 7.16 4.01 36.44; 6.63 5.72 35.50; 1.68 4.18 34.78; 1.84 5.79 33.47; -0.12 5.25 32.90; 1.92 3.93 32.19; 0.07 4.01 31.17; -0.61 5.71 30.30; 1.66 4.19 29.59; 1.86 5.79 28.23; -0.12 5.23 27.68; 1.92 3.93 26.96; 0.06 4.02 25.93; -0.59 5.73 25.05; 1.63 4.20 24.33; 1.88 5.80 22.97; 7.03 5.79 22.40; 1.67 3.93 21.69; 0.07 3.49 20.42; -0.07 5.45 19.81; 1.87 3.72 18.97; 2.54 5.19 17.63; 0.59 5.56 17.14; 5.31 -0.15 39.89; 5.40 1.61 38.97; 3.53 1.75 38.21; 5.43 0.39 37.26; 3.59 0.44 36.42; 3.06 2.15 35.53; 5.24 0.60 34.75; 5.41 2.22 33.47; 3.44 1.69 32.90; 5.48 0.37 32.18; 3.64 0.44 31.17; 2.96 2.15 30.29; 5.22 0.63 29.58; 5.42 2.22 28.23; 3.43 1.67 27.67; 5.48 0.37 26.96; 3.62 0.45 25.93; 3.03 2.18 25.02; 5.19 0.62 24.32; 5.35 2.22 23.00; 3.40 2.18 22.26; 5.20 0.36 21.65; 3.65 7.03 20.25; 3.66 1.92 19.44; 5.49 0.16 18.94; 5.21 1.85 17.72; 3.37 1.40 16.75; 5.31 3.42 39.86; 5.25 5.18 38.95; 3.57 5.72 37.88; 5.21 3.85 37.13; 3.49 4.12 36.11; 3.45 5.96 35.11; 4.79 3.92 34.39; 5.31 5.89 33.79; 3.70 5.71 32.45; 5.22 3.46 31.73; 3.52 4.12 30.85; 3.44 5.98 29.81; 4.73 3.93 29.10; 5.30 5.90 28.55; 3.71 5.72 27.18; 5.22 3.46 26.50; 3.53 4.13 25.61; 3.44 5.96 24.57; 4.87 3.96 23.91; 5.25 5.90 23.30; 3.69 5.47 21.93; 5.38 3.48 21.27; 3.44 3.62 20.64; 4.00 5.17 19.33; 6.01 3.45 18.64; 5.94 5.38 18.07; 4.40 5.85 16.76; 1.00 5.76 6.00; 5.98 6.48 7.37; 1.00 5.76 8.98; 5.98 6.47 10.54; 0.99 5.77 12.08; 6.01 6.50 13.70; 6.75 1.50 15.15; 2.42 2.91 6.00; 0.28 3.63 7.37; 2.43 2.91 8.99; 0.29 3.63 10.54; 2.42 2.90 12.13; 0.29 3.62 13.72; 0.96 5.71 15.14; 5.27 4.34 6.00; 3.13 5.05 7.37; 5.27 4.34 8.99; 3.13 5.05 10.54; 5.28 4.35 12.12; 3.07 5.07 13.65; 3.88 0.07 15.22; 6.70 1.49 6.00; 4.56 2.20 7.37; 6.70 1.49 8.98; 4.57 2.20 10.53; 6.72 1.49 12.08; 4.64 2.19 13.65; 4.93 4.46 15.24; 3.85 0.06 6.00; 1.71 0.78 7.37; 3.85 0.06 8.99; 1.72 0.78 10.54; 3.85 0.06 12.10; 1.70 0.75 13.71; 2.80 2.80 15.30"}, "notes_on_the_results": {"warnings": ["In the film's middle, bonds have changed by 0.31 Å rms and the spacing by +1.7%. So it is no longer quite the named crystal."]}, "run_times": ["structure search with the learned potential PET-MAD and D3 (143 atoms): 282 s on 16 vCPUs (Intel Xeon).", "r²SCAN+rVV10 relaxation of the stack in our DFT code (143 atoms): 1,357 s on 32 vCPUs (AMD EPYC).", "r²SCAN+rVV10 gating of the stack with frozen ions in our DFT code (143 atoms): 859 s on 32 vCPUs (AMD EPYC).", "r²SCAN+rVV10 gating of the stack with relaxed ions in our DFT code (143 atoms): 1,690 s on 60 vCPUs (AMD EPYC).", "r²SCAN+rVV10 dielectric response of the bulk crystal in our DFT code (6 atoms): 34 s on 16 vCPUs (AMD EPYC)."]}